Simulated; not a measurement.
{"formula": "RbIF2", "space_group": "R-3m", "property": "refractive index and optical absorption", "method": {"name": "r²SCAN by independent particles, moved to HSE06's gap, without excitons, local fields, phonons or spin–orbit coupling", "program": "dft", "known_error": "In our tests on 54 crystals with direct gaps over 1.2 eV, it missed the refractive index measured below the gap by 3% on average, while Abbe numbers were about a quarter too high, and absorption near the edge was often only half the measured."}, "notes": ["Local fields, which are strong in a molecule or a molecular ion, would lower the index most along its bonds, and can halve the birefringence. If p, d or f levels of I form a band edge, spin–orbit coupling mixes them, which can brighten a weak or forbidden transition, though not one that parity forbids, and can shrink the spread between polarisations.", "The onsets share the error of HSE06's gap. In our tests on 150 semiconductors to which it gave 1 to 4 eV, HSE06 missed the measured gap by 0.3 eV on average, and was up to about 1 eV too narrow in ionic ones.", "Coordinates of k are in the reciprocal axes of the conventional cell.", "The remaining notes are on the crystal's structure and ground state.", "The gap of a halide in r²SCAN is typically 25 to 35% too narrow, by our tests.", "With spin–orbit coupling a gap in r²SCAN is usually too narrow, so it needn't be nearer the real one than the gap without."], "caution": "Some of these results are doubtful; see the notes after them.", "values": {"refractive_index_at_long_wavelengths": 1.58, "electronic_permittivity": 2.49, "refractive_index_at_589_nm": 1.6, "refractive_index_at_589_nm_by_polarisation": {"across c": 1.52, "along c": 1.76}, "birefringence_at_long_wavelengths": 0.228, "birefringence_at_589_nm": 0.246, "abbe_number": 36, "onset_of_direct_absorption_at_1_per_μm_eV": 6.04, "onset_above_band_gap_eV": 2.55, "onset_of_direct_absorption_at_10_per_μm_eV": 6.56, "direct_absorption_at_589_nm_per_μm": 0, "efficiency_of_an_ideal_solar_cell_0.5_μm_thick_by_direct_absorption_percent": 0.0}, "structure": {"cell": {"a": 4.668, "c": 18.312}, "sites": [["Rb", "3a", 0, 0, 0], ["I", "3b", 0, 0, 0.5], ["F", "6c", 0, 0, 0.3849]], "relaxed_in": "r²SCAN", "starting_structure": "a calculated one from the Open Quantum Materials Database"}, "ground_state": {"method": "r²SCAN", "program": "dft", "energy_above_hull_meV_per_atom": 25, "magnetic_order": "none"}, "notes_on_the_results": {"notes": ["Every transition is moved up by 0.93 eV, which makes the least direct gap 3.53 eV, as in HSE06. The band gap in HSE06 is 3.49 eV, and without phonons nothing is absorbed between the two.", "The transition across r²SCAN's least direct gap, at the zone-boundary point k = (0, 0, 1.5), is forbidden or nearly so: its Kane energy 2|p|²/m is under 0.01 eV. The first transition at that point whose mean Kane energy is 1 eV or more lies 2.98 eV higher.", "Direct absorption that is under 1 per μm, but can still matter in a thick piece, begins at the least direct gap of 3.53 eV.", "Some polarisation reaches 1 per μm at 6.01 eV, and at 6.49 eV all of them do, a spread of 0.48 eV. By axis, it is first reached at 6.01 eV across c and 6.49 eV along c.", "Up to 11 eV, the mean ε₂, smoothed by 0.1 eV, has peaks of 11 at 7.5 eV, 2.2 at 9.2 eV and 1.4 at 10.3 eV.", "Spin–orbit coupling, which is left out, narrows the least direct gap by 0.30 eV, and may move the onsets by as much. A solar cell's efficiency could be far from this one."]}, "run_times": {"this_property": ["HSE06 single point with band energies (4 atoms, 108 k-points, bands at 2 k-points): 10 s on 16 vCPUs (Intel Xeon).", "r²SCAN single point with independent-particle optics (4 atoms, 196 k-points, 42 bands, k·p interpolation between the k-points): 89 s on 4 vCPUs (Intel Xeon).", "r²SCAN single point with independent-particle optics (4 atoms, 196 k-points, 1 k-point for the optics, 10 empty bands): 6 s on 4 vCPUs (Intel Xeon).", "Together these used 9.0 vCPU-minutes."]}}